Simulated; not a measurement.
{"material": "amorphous Ba₀.₈La₀.₂O₁.₁ on GaN", "family": "amorphous insulators on GaN and silicon carbide", "design": {"channel": "GaN", "host": "Ba", "guest": "La", "share": 0.2, "nitrogen": 0}, "what": "one cell of amorphous Ba₀.₈La₀.₂O₁.₁", "formula": "Ba32La8O44", "method": "Quenched from the melt with the learned potential PET-MAD, which also gave the vibrations, and relaxed with its cell in r²SCAN (our DFT code). The gap with vibrations is from one snapshot, so its difference from the gap at rest is noisy. A gap is at Γ. It passes over one filled level for every 20 anions, and up to as many empty ones that are spread over fewer than ten atoms. Our DFT code is version 0.2.0, and VASP is version 6.6.1, in our patched build r10. PET-MAD gives forces in two ways, as the gradient of its energy and by a quicker direct prediction, which needn't agree with it. This cell was quenched with the gradient, and the glasses in the method's own check against measurements with the direct forces. The optical permittivity is from r²SCAN in VASP.", "check_against_measurements": {"summary": "Barriers for holes were compared with 18 photoemission values from three groups, mostly of simple oxides on GaN. A change of insulator within one group's values was 0.63 eV off, against 1.03 eV for predicting no change, but among the metal oxides alone it was hardly better than predicting no change. Barriers for electrons failed the same check (1.6 eV off, no better than no change), and oxynitrides, the interface's own dipole and the other properties are unchecked.", "properties": {"barrier for holes": {"bar": "missed, with an error in a change of 0.63 eV, where 0.5 was allowed and predicting no change gives 1.03", "least_change_taken_as_resolved": "0.65 eV"}}, "failed": {"barrier for electrons": "an error in a change of 1.63 eV, against a bar of 0.50 and 1.60 for predicting no change"}}, "known_limit": "Against 12 measured cases on GaN and SiC, ten of this method's conduction edges were within about 0.8 eV, as often high as low. MgO's was about 3 eV too low, and that of an oxide of Al and Ti 1.5 eV too high. So a change in the barrier for electrons between insulators was no better than predicting none.", "caveats": ["By our own rule, a cell is partly crystallised if its cations' strongest Bragg peak is over half a perfect crystal's. Glassy ones have 0.15 to 0.4 of it, and some lie between.", "The hybrid's gaps of these glasses can miss those of real films by about 2 eV either way. Silica's is 9.9 eV against a measured 8.9 (Afanas'ev and Stesmans, 2000), and MgO's barriers on GaN are 2.3 eV for holes and 0.1 for electrons, against a measured 1.2 and 2.8 (Supardan and colleagues, 2019)."], "quench_ps": 14.4, "partly_crystallised": false, "density_g_cm3": 5.583, "optical_permittivity_zz": 3.878, "gap_ev": {"r2scan": 3.018, "hse06": 3.88, "dielectric_dependent_pbe0": 4.669, "dielectric_dependent_pbe0_with_vibrations": 4.341}, "cations": {"Ba": {"anions_around": 4.938, "median_bond_angstrom": 2.67}, "La": {"anions_around": 5.625, "median_bond_angstrom": 2.425}}, "largest_force_left_ev_angstrom": 0.034, "structure_from_learned_potential": {"lattice_angstrom": [[12.242, 0.0, 0.0], [0.0, 12.242, 0.0], [0.0, 0.0, 12.242]], "sites_fractional": [["O", 0.0395, 0.1135, 0.945], ["O", 0.9818, 0.6318, 0.1484], ["O", 0.4529, 0.9539, 0.179], ["O", 0.7664, 0.4812, 0.2872], ["Ba", 0.7876, 0.9405, 0.4764], ["Ba", 0.4111, 0.201, 0.8582], ["O", 0.7644, 0.1644, 0.4827], ["Ba", 0.3507, 0.9548, 0.654], ["Ba", 0.6474, 0.6754, 0.2929], ["O", 0.783, 0.8252, 0.2242], ["Ba", 0.1538, 0.044, 0.3731], ["Ba", 0.5158, 0.4491, 0.2066], ["Ba", 0.4526, 0.4276, 0.67], ["O", 0.6535, 0.8681, 0.0167], ["Ba", 0.4534, 0.7766, 0.0526], ["O", 0.4257, 0.6933, 0.2933], ["O", 0.4824, 0.6103, 0.7712], ["La", 0.6508, 0.9596, 0.1832], ["O", 0.0908, 0.1413, 0.5447], ["O", 0.3546, 0.0431, 0.452], ["O", 0.1382, 0.5775, 0.3929], ["O", 0.7369, 0.89, 0.6625], ["Ba", 0.9398, 0.2713, 0.5225], ["O", 0.6644, 0.3991, 0.7164], ["Ba", 0.6031, 0.5226, 0.9091], ["Ba", 0.2892, 0.4376, 0.9975], ["O", 0.2668, 0.1728, 0.0283], ["O", 0.3994, 0.8956, 0.8554], ["O", 0.1551, 0.8685, 0.6638], ["O", 0.6165, 0.134, 0.8779], ["O", 0.4868, 0.2014, 0.6471], ["Ba", 0.1349, 0.476, 0.6346], ["O", 0.9131, 0.283, 0.7259], ["La", 0.0986, 0.2, 0.1247], ["O", 0.0791, 0.3812, 0.0384], ["Ba", 0.608, 0.7052, 0.6418], ["Ba", 0.7022, 0.1973, 0.7032], ["Ba", 0.0837, 0.2855, 0.8486], ["O", 0.6046, 0.9348, 0.3756], ["Ba", 0.6078, 0.9372, 0.8357], ["Ba", 0.6836, 0.2623, 0.0101], ["O", 0.9522, 0.8233, 0.9214], ["O", 0.415, 0.7829, 0.5347], ["O", 0.3078, 0.4095, 0.4887], ["O", 0.9995, 0.3388, 0.2746], ["O", 0.3041, 0.4665, 0.2109], ["O", 0.8131, 0.4424, 0.9755], ["Ba", 0.5454, 0.1365, 0.4518], ["La", 0.8446, 0.4691, 0.7614], ["O", 0.0316, 0.0285, 0.1853], ["Ba", 0.9828, 0.8291, 0.2477], ["O", 0.4906, 0.3524, 0.0186], ["La", 0.4135, 0.8797, 0.3628], ["Ba", 0.2839, 0.2178, 0.5814], ["O", 0.2081, 0.8339, 0.3515], ["O", 0.7503, 0.1118, 0.1363], ["La", 0.9233, 0.4549, 0.1311], ["La", 0.3737, 0.6055, 0.4615], ["O", 0.014, 0.5654, 0.7727], ["La", 0.1411, 0.7609, 0.5112], ["O", 0.2253, 0.211, 0.2718], ["Ba", 0.0641, 0.6498, 0.9511], ["O", 0.5943, 0.6247, 0.0972], ["Ba", 0.7868, 0.2405, 0.2857], ["Ba", 0.4053, 0.1656, 0.1813], ["O", 0.5779, 0.2667, 0.2921], ["Ba", 0.6852, 0.4157, 0.4852], ["O", 0.9565, 0.7897, 0.4621], ["Ba", 0.2206, 0.9912, 0.9463], ["O", 0.2777, 0.3725, 0.7746], ["O", 0.2333, 0.1005, 0.7667], ["O", 0.5562, 0.5653, 0.4874], ["Ba", 0.7824, 0.7096, 0.0234], ["Ba", 0.2261, 0.6644, 0.2115], ["Ba", 0.928, 0.5809, 0.3943], ["Ba", 0.9028, 0.7659, 0.7262], ["Ba", 0.0494, 0.0368, 0.7129], ["O", 0.2683, 0.6561, 0.9955], ["O", 0.7557, 0.645, 0.8003], ["O", 0.8722, 0.4776, 0.5601], ["La", 0.1923, 0.392, 0.3325], ["Ba", 0.8952, 0.0006, 0.018], ["O", 0.2475, 0.6291, 0.6062], ["Ba", 0.3098, 0.7083, 0.7876]]}, "structure_after_r2scan": {"lattice_angstrom": [[11.998, -0.016, 0.134], [-0.016, 12.516, -0.267], [0.134, -0.267, 12.307]], "sites_fractional": [["O", 0.0282, 0.1178, 0.9437], ["O", 0.9812, 0.6243, 0.1624], ["O", 0.4516, 0.9556, 0.1784], ["O", 0.7655, 0.4823, 0.2859], ["Ba", 0.7851, 0.9308, 0.4826], ["Ba", 0.4083, 0.2054, 0.8507], ["O", 0.765, 0.1545, 0.4794], ["Ba", 0.3459, 0.9533, 0.6539], ["Ba", 0.6454, 0.6851, 0.2979], ["O", 0.7843, 0.8295, 0.2229], ["Ba", 0.1532, 0.0481, 0.3639], ["Ba", 0.5305, 0.4492, 0.2076], ["Ba", 0.446, 0.4348, 0.6692], ["O", 0.656, 0.8683, 0.0165], ["Ba", 0.4553, 0.7741, 0.0464], ["O", 0.4261, 0.6944, 0.2966], ["O", 0.481, 0.6148, 0.7858], ["La", 0.6497, 0.9568, 0.1856], ["O", 0.0846, 0.1394, 0.5407], ["O", 0.3485, 0.042, 0.4584], ["O", 0.1466, 0.5775, 0.3966], ["O", 0.7434, 0.8777, 0.6708], ["Ba", 0.9382, 0.2711, 0.5184], ["O", 0.6626, 0.4119, 0.7111], ["Ba", 0.6019, 0.5158, 0.9143], ["Ba", 0.2951, 0.4357, 0.0012], ["O", 0.2688, 0.1753, 0.0223], ["O", 0.3965, 0.8946, 0.8511], ["O", 0.1412, 0.8702, 0.6697], ["O", 0.6168, 0.1366, 0.8632], ["O", 0.4879, 0.2149, 0.6371], ["Ba", 0.1317, 0.4769, 0.6294], ["O", 0.9148, 0.2891, 0.7211], ["La", 0.0988, 0.2039, 0.1238], ["O", 0.0824, 0.3838, 0.0405], ["Ba", 0.626, 0.6909, 0.6645], ["Ba", 0.6969, 0.21, 0.6928], ["Ba", 0.0834, 0.284, 0.8495], ["O", 0.5986, 0.9246, 0.3773], ["Ba", 0.6103, 0.9393, 0.8386], ["Ba", 0.6958, 0.2555, 0.9996], ["O", 0.9693, 0.8132, 0.9392], ["O", 0.3624, 0.7902, 0.5181], ["O", 0.3042, 0.4077, 0.4903], ["O", 0.9982, 0.3321, 0.2679], ["O", 0.3131, 0.463, 0.2161], ["O", 0.8146, 0.4433, 0.9745], ["Ba", 0.5424, 0.1341, 0.4456], ["La", 0.8474, 0.4716, 0.7584], ["O", 0.0335, 0.034, 0.1812], ["Ba", 0.9896, 0.8288, 0.2459], ["O", 0.5009, 0.3466, 0.0213], ["La", 0.4016, 0.8803, 0.3563], ["Ba", 0.2803, 0.2172, 0.5809], ["O", 0.1969, 0.8373, 0.3401], ["O", 0.7412, 0.1118, 0.1324], ["La", 0.9169, 0.4531, 0.1357], ["La", 0.3724, 0.6049, 0.4607], ["O", 0.0167, 0.5743, 0.7728], ["La", 0.1498, 0.7657, 0.5107], ["O", 0.2309, 0.2124, 0.268], ["Ba", 0.0643, 0.6329, 0.9627], ["O", 0.596, 0.6288, 0.0987], ["Ba", 0.7885, 0.2318, 0.2854], ["Ba", 0.4133, 0.1709, 0.1691], ["O", 0.5804, 0.2745, 0.3037], ["Ba", 0.6823, 0.421, 0.4769], ["O", 0.9585, 0.7881, 0.4569], ["Ba", 0.212, 0.9941, 0.937], ["O", 0.2794, 0.3707, 0.7807], ["O", 0.2286, 0.1034, 0.7609], ["O", 0.56, 0.5756, 0.4889], ["Ba", 0.7846, 0.7089, 0.0262], ["Ba", 0.2286, 0.6552, 0.2141], ["Ba", 0.9317, 0.5842, 0.3949], ["Ba", 0.9225, 0.7658, 0.7399], ["Ba", 0.0381, 0.0437, 0.7058], ["O", 0.2707, 0.6495, 0.0007], ["O", 0.7613, 0.6424, 0.8094], ["O", 0.8796, 0.4761, 0.5583], ["La", 0.1965, 0.39, 0.333], ["Ba", 0.898, 0.9931, 0.0249], ["O", 0.2495, 0.6247, 0.6126], ["Ba", 0.3017, 0.7095, 0.7945]]}, "run_times": ["r²SCAN and HSE06 on the channel's crystal in our DFT code (4 atoms): 11 s on 16 vCPUs (Intel Xeon).", "melt and quench of the insulator on the channel with PET-MAD, 10 runs (261 atoms): 665 to 2,372 s each on 16 vCPUs (AMD EPYC, Intel Xeon).", "r²SCAN relaxation of the stack in our DFT code, 10 runs (351 atoms): 612 to 1,919 s each on 16 vCPUs (Intel Xeon).", "melt, quench and vibrations of the glass with PET-MAD, on its energy's gradient, 6 runs (84 atoms): 1,985 to 2,162 s each on 4 vCPUs (AMD EPYC).", "r²SCAN relaxation of the glass in our DFT code, 6 runs (84 atoms): 263 to 929 s each on 16 vCPUs (AMD EPYC, Intel Xeon).", "levels of the glass in our DFT code, once with HSE06 and twice with dielectric-dependent PBE0, 6 runs (84 atoms): 376 to 564 s each on 16 vCPUs (Intel Xeon)."]}